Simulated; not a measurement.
{"formula": "Ba3LaO4", "space_group": "Pmn2_1", "property": "lattice thermal conductivity", "of": {"temperature_K": 300}, "method": {"name": "harmonic phonons by finite displacements in r²SCAN", "program": "Our DFT code for the forces and phonopy 4.13 for the interpolation, with our own scripts for the force constants and sums", "known_error": "In our tests of r²SCAN, 11 of 136 crystals with a measured structure had an imaginary mode, and in 7 crystals whose lowest mode was at 20i to 73i cm⁻¹, VASP's lay within 9 cm⁻¹ of it."}, "notes": ["The electrons are smeared by 0.15 eV, which weakens any anomaly that comes from the Fermi surface.", "The k-points can move a metal's low modes far: in our tests a denser mesh raised one by half in one metal, and made a large imaginary one real in another.", "The spectrum is that of this magnetic state, and weak moments that the real metal lacks could hide an instability.", "Wavevectors q are in the reciprocal axes of the conventional cell.", "The remaining notes are on the crystal's structure and ground state.", "Without a U, r²SCAN can turn an insulating oxide or halide with moments into a metal.", "r²SCAN can give a metal moments that are too large, or that the real one lacks, and can choose the wrong order."], "caution": "Some of these results are doubtful; see the notes after them.", "values": {"conductivity_W_per_m_K": null}, "structure": {"cell": {"a": 9.06, "b": 7.936, "c": 5.358}, "sites": [["Ba", "2a", 0, 0.1654, 0], ["Ba", "4b", 0.2476, 0.3407, 0.4992], ["La", "2a", 0, 0.8297, 0.5084], ["O", "2a", 0, 0.1245, 0.4975], ["O", "2a", 0, 0.8366, 0.9703], ["O", "4b", 0.2287, 0.6996, 0.4976]], "relaxed_in": "r²SCAN", "starting_structure": "a calculated one from the Alexandria database"}, "ground_state": {"method": "r²SCAN", "program": "our DFT code", "energy_above_hull_meV_per_atom": 83, "magnetic_order": "ferromagnetic", "kind_of_order_is_decided_in_this_method": false}, "notes_on_the_results": {"notes": ["No conductivity was calculated, since the Boltzmann equation needs every phonon to be real.", "The imaginary modes weren't calculated again with more k-points, although too few can make one where the bands are steep.", "There are imaginary modes at 5 of the 8 wavevectors that were calculated. The lowest calculated mode is 41i cm⁻¹ at q = (0, 1/2, 1/2). It has 53% of its kinetic energy on Ba and 38% on La. So in r²SCAN the crystal would distort at 0 K, but that functional can invent such a mode in a magnetic metal. In our test it gave a stable ferromagnet (hcp Co) a mode of about 250i cm⁻¹ in two codes, where PBEsol has a real one at 266 cm⁻¹.", "The remaining notes are on the crystal's structure and ground state.", "The magnetic order is undecided, since a rougher run with opposed spins, which are slight within the atomic spheres, ended near or below parallel spins and wasn't followed up."]}, "run_times": {"this_property": ["Our DFT code, r²SCAN single point, 119 runs (spin-polarised): from 33 s (16 atoms, 96 k-points) to 2.5 min (32 atoms, 48 k-points) on 16 vCPUs, summing to 2.5 h.", "phonopy, phonon spectrum and thermal properties from given force constants (16 atoms): 2 s on 4 vCPUs (Intel Xeon).", "phonopy, phonon density of states from given force constants (16 atoms): 2 s on 4 vCPUs (Intel Xeon).", "Together these used 40 vCPU-hours."]}}